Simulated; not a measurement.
{"formula": "LuAgPb", "space_group": "P-62m", "property": "orbital make-up of the electronic states", "method": {"name": "r²SCAN, with Löwdin's projections of the states", "program": "our DFT code", "known_error": "In our tests on 61 crystals, our DFT code and VASP agreed within 0.05 eV on a centre and 1 point on a share nine times in ten, but another choice of orbitals often changes a share by 10 to 60% of itself, and typically moves a centre by 0.1 eV, or by 0.3 for an early metal's d and 0.7 for a metal's p."}, "notes": ["Our DFT code projects the states on free atoms' orbitals, made orthogonal by Löwdin's method, and our own script averages over energy, so counts and shares are approximate.", "A shell's centre is the mean energy of the middle 80% of its filled states, over all its element's atoms, and its marks are the means around their 10% and 90% points. Its count includes its share of the bonds, so a formally empty shell has one too.", "Energies are from the Fermi level, and states are counted down to −12 eV, or −17 for Lu 5d, Pb 6s and Pb 6p. A shell may have gaps between its marks, so its centre is a mean and needn't be a level. Weight in a distant band can pull a mark far out, and the centre too.", "Densities of states are of both spins, and are converged to about 5%, except beside narrow peaks and in dips. Those at the Fermi level are averaged over about 0.1 eV, so beside a steep edge they take in its tail.", "The rest of the states lies in shells that aren't named, such as most elements' outer s, or in no orbital, as between the atoms. Most metals' empty p shells aren't projected on, so their neighbours' counts and shares take in part of that weight.", "The d shell of Lu is wide enough to take in part of the neighbours' states, so its weight in the filled states and at the Fermi level can be too high.", "r²SCAN puts Lu's filled 4f levels too high, so their centre is too shallow.", "These states are calculated without spin–orbit coupling, which would split Lu 4f and Pb 6p.", "The remaining notes are on the crystal's structure and ground state.", "A real form can lie above another if it is made at high pressure or temperature. DFT can also misrank two forms, as r²SCAN puts rutile above anatase, and hcp Co above bcc."], "caution": "The crystal's structure or ground state is in some doubt; see the notes after the results.", "values": {"filled_shells": {"Lu 5d": {"electrons_per_atom": 2.1, "centre_eV": -2.65, "lower_mark_eV": -8.0, "upper_mark_eV": -0.7}, "Lu 4f": {"electrons_per_atom": 14.0, "centre_eV": -6.05, "lower_mark_eV": -6.1, "upper_mark_eV": -6.0}, "Ag 4d": {"electrons_per_atom": 9.8, "centre_eV": -5.37, "lower_mark_eV": -6.0, "upper_mark_eV": -4.4}, "Pb 6s": {"electrons_per_atom": 1.5, "centre_eV": -9.58, "lower_mark_eV": -10.4, "upper_mark_eV": -5.2}, "Pb 6p": {"electrons_per_atom": 3.3, "centre_eV": -2.86, "lower_mark_eV": -5.8, "upper_mark_eV": -1.0}}, "states_at_the_fermi_level_per_eV_per_atom": 0.12, "mean_states_per_eV_per_atom_in_ranges_from_the_fermi_level": {"−1.5 to 0 eV": 0.37, "−0.3 to 0 eV": 0.11, "0 to 0.3 eV": 0.12, "0 to 1.5 eV": 0.54}, "shares_at_the_fermi_level_percent": {"Lu 5d": 69, "Pb 6p": 20, "Ag 4d": 4, "Pb 6s": 1, "the rest": 6}, "states_at_the_fermi_level_per_eV_per_atom_of_its_element": {"Lu 5d": 0.25, "Lu 4f": 0.0, "Ag 4d": 0.013, "Pb 6s": 0.002, "Pb 6p": 0.075}}, "structure": {"cell": {"a": 7.399, "c": 4.48}, "sites": [["Lu", "3f", 0.43, 0, 0], ["Ag", "3g", 0.7536, 0, 0.5], ["Pb", "1a", 0, 0, 0], ["Pb", "2d", "1/3", "2/3", 0.5]], "relaxed_in": "r²SCAN", "starting_structure": "a calculated one from the Materials Project"}, "ground_state": {"method": "r²SCAN", "program": "our DFT code", "energy_above_hull_meV_per_atom": 20, "magnetic_order": "none"}, "notes_on_the_results": {"notes": ["Within 1.5 eV of the Fermi level the density of states, per eV and atom and averaged over about 0.1 eV, is highest (0.92) at +0.65 eV. Within 1.5 eV of the Fermi level it is lowest (0.10) at −0.10 eV.", "The remaining notes are on the crystal's structure and ground state.", "The crystal lies 20 meV per atom above another structure of this formula, one built by analogy with a form of HoAgPb, in space group P6_3mc."]}, "run_times": {"this_property": ["Our DFT code, r²SCAN single point with density of states (9 atoms, 288 k-points, 1,500-point k-mesh for the density of states): 50 s on 16 vCPUs (AMD EPYC)."]}}